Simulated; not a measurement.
{"formula": "ZnS", "space_group": "P3m1", "property": "a calculation that gave no result", "of": {"calculation": "a search for hops in a learned potential", "settings": {"ion": "Zn", "by": "interstitial"}}, "method": {"name": "a search for hops in a learned potential, for the crystal as relaxed in r²SCAN", "program": "UPET 0.3.1, and the DFT code"}, "notes": ["The remaining notes are on the crystal's structure and ground state.", "The gap in r²SCAN is typically 20 to 30% too narrow, by our tests."], "structure": {"cell": {"a": 3.81, "c": 56.043}, "sites": [["Zn", "1a", 0, 0, 0], ["Zn", "1a", 0, 0, 0.1112], ["Zn", "1a", 0, 0, 0.2778], ["Zn", "1a", 0, 0, 0.389], ["Zn", "1a", 0, 0, 0.5555], ["Zn", "1a", 0, 0, 0.7778], ["Zn", "1b", "1/3", "2/3", 0.0556], ["Zn", "1b", "1/3", "2/3", 0.2222], ["Zn", "1b", "1/3", "2/3", 0.4445], ["Zn", "1b", "1/3", "2/3", 0.611], ["Zn", "1b", "1/3", "2/3", 0.7223], ["Zn", "1b", "1/3", "2/3", 0.8889], ["Zn", "1c", "2/3", "1/3", 0.1667], ["Zn", "1c", "2/3", "1/3", 0.3334], ["Zn", "1c", "2/3", "1/3", 0.5], ["Zn", "1c", "2/3", "1/3", 0.6667], ["Zn", "1c", "2/3", "1/3", 0.8333], ["Zn", "1c", "2/3", "1/3", 0.9445], ["S", "1a", 0, 0, 0.0696], ["S", "1a", 0, 0, 0.2361], ["S", "1a", 0, 0, 0.3473], ["S", "1a", 0, 0, 0.5139], ["S", "1a", 0, 0, 0.7361], ["S", "1a", 0, 0, 0.9584], ["S", "1b", "1/3", "2/3", 0.0139], ["S", "1b", "1/3", "2/3", 0.1806], ["S", "1b", "1/3", "2/3", 0.4029], ["S", "1b", "1/3", "2/3", 0.5694], ["S", "1b", "1/3", "2/3", 0.6806], ["S", "1b", "1/3", "2/3", 0.8472], ["S", "1c", "2/3", "1/3", 0.1251], ["S", "1c", "2/3", "1/3", 0.2917], ["S", "1c", "2/3", "1/3", 0.4584], ["S", "1c", "2/3", "1/3", 0.6249], ["S", "1c", "2/3", "1/3", 0.7917], ["S", "1c", "2/3", "1/3", 0.9029]], "relaxed_in": "r²SCAN", "starting_structure": "a calculated one from the Materials Project"}, "ground_state": {"method": "r²SCAN", "program": "dft", "energy_above_hull_meV_per_atom": 0, "magnetic_order": "none"}, "notes_on_the_results": {"notes": ["No barrier is given for interstitial Zn, since the search in the learned potential failed to reach the saddle of a hop that may decide the barrier, and a second search, in PET-OMat, gave no sound path either. So DFT had no sound path to calculate. The search ran in the learned potential PET-MAD, in a supercell of 144 atoms that repeats every 7.6 Å, with the crystal's lattice held. The interstitial and its saddles were then relaxed again in a cell of 288 atoms (7.6 Å), whose energies are given. The potential has no notion of charge. The interstitial can rest in several forms. Form A is at (0.00, 0.00, 0.87), with 3 S at 2.50 Å and 6 Zn at 2.61 to 2.98 Å. Form B, which is as low, is at (0.00, 0.00, 0.64), with 3 S at 2.50 Å and 6 Zn at 2.61 to 2.98 Å. Form C, which is 0.01 eV higher, is at (0.33, 0.67, 0.31), with 3 S at 2.51 Å and 6 Zn at 2.61 to 2.98 Å. Form D, which is 0.01 eV higher, is at (0.67, 0.33, 0.03), with 3 S at 2.50 Å and 6 Zn at 2.61 to 2.98 Å. Form E, which is 0.15 eV higher, is at (0.00, 0.00, 0.70), with 4 S at 2.36 Å and 6 Zn at 2.83 to 2.87 Å. Form F, which is 0.15 eV higher, is at (0.67, 0.33, 0.08), with 4 S at 2.36 Å and 6 Zn at 2.83 to 2.88 Å. Form G, which is 0.15 eV higher, is at (0.00, 0.00, 0.47), with 4 S at 2.36 Å and 6 Zn at 2.83 to 2.87 Å. Form H, which is 0.16 eV higher, is at (0.33, 0.67, 0.53), with 4 S at 2.36 Å and 6 Zn at 2.83 to 2.87 Å. Form J, which is 0.16 eV higher, is at (0.33, 0.67, 0.36), with 4 S at 2.36 Å and 6 Zn at 2.83 to 2.87 Å. Form I is 0.16 eV higher, K is 0.16 eV higher, L is 0.16 eV higher, M is 0.16 eV higher, N is 0.16 eV higher, O is 0.17 eV higher and P is 0.17 eV higher. Energies are counted from the interstitial's lowest form. The interstitial's lowest hops are one from form F to form F, of 3.81 Å along a, with its saddle at 0.71 eV; one from form E to form E, of 3.81 Å along a, at 0.71 eV; one from form G to form G, of 3.81 Å along a, at 0.72 eV; one from form J to form J, of 3.81 Å along a, at 0.72 eV; one from form H to form H, of 3.81 Å along a, at 0.72 eV. Of 86 candidate hops, 62 were followed to a saddle, and 3 of those proved to be several hops in a row. As the potential relaxes them, without DFT, the hops that it followed to a saddle cross the crystal in the ab plane at 0.71 eV, which is at best an upper limit. That figure doesn't count as a value. Halfway along, and roughly relaxed by the potential in the smaller cell, one hop whose saddle wasn't reached lies at 0.26 eV. The search broke down there, so that is no result. Its band had its highest image at 6.22 eV when given up, which is no result either. The search was then repeated with PET-OMat as the potential. As the potential relaxes them, without DFT, the hops that it followed to a saddle cross the crystal in the ab plane at 0.83 eV, which is at best an upper limit. That figure doesn't count as a value. Halfway along, and roughly relaxed by the potential in the smaller cell, one hop whose saddle wasn't reached lies at 0.68 eV. The search broke down there, so that is no result. Its band had its highest image at 2.04 eV when given up, which is no result either. Every barrier, place, length and energy here, but the perfect crystal's, comes from structures that the learned potential relaxed and DFT didn't. Fixed settings of the search for hops, unless a run says otherwise: BFGS relaxes the defect's forms to 0.015 eV/Å or for 150 steps, whichever comes first. Each hop is first relaxed halfway along, in up to 5 of the roomiest ways past the atoms in between. Only hops that may bear on a barrier, and a few more, get a band, by one of those ways. Another way gets one only if its middle lies below that band's top, so a lower way can be missed. A band starts with 5 to 9 images between its ends, and has springs of 1 eV/Å² and the improved tangent. FIRE moves it to 0.3 eV/Å or for 25 steps, and then, with its top image climbing and looser limits for the others, to 0.04 eV/Å or for 80 steps. A band that passes a resting place is split there. A top image that hasn't settled is then moved on its own, by BFGS. A hop is given up if its ends relax to other places, if over 0.12 eV/Å is left on its top image, or if an atom jumps over 2.2 Å between images. In a larger cell BFGS relaxes each form and saddle to 0.01 eV/Å or for 110 steps, with a saddle kept from moving along its unstable mode, or along its band if none is found. It counts as lost there if its fastest atom's distance to one of its 4 nearest neighbours changes by over 0.3 Å. Any band still running 120 minutes into the search is stopped, and so is any relaxation at 180 minutes. Fixed settings of the denser bands in PET-MAD: up to 12 hops that still have no saddle, and may decide the easiest path or the barrier that was asked for, get such bands from two starts, and keep the lower. Those have 7 to 35 images between their ends, whatever number the run has set, and springs of 5 eV/Å². FIRE moves them whole for up to 250 steps, and only then do their top images climb, by BFGS. They are given up 220 minutes into the search, and in this potential the search's other two limits on time are 180 minutes longer than usual. Within one search, any second potential only recalculates the energies, with no atom moved, and its figures aren't given here."]}, "run_times": {"this_calculation": ["The learned potential PET-MAD, relaxations and nudged elastic bands for an interstitial's hops, then single points of the smaller cell in PET-OMat (145 atoms, at least 62 paths, minima and saddles relaxed again with 289 atoms): 5.2 h on 16 vCPUs (AMD EPYC).", "The learned potential PET-OMat, relaxations and nudged elastic bands for an interstitial's hops, then single points of the smaller cell in PET-MAD (145 atoms, at least 73 paths, minima and saddles relaxed again with 289 atoms): 5.2 h on 16 vCPUs (AMD EPYC).", "Together these used 166 vCPU-hours."]}}